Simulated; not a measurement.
{"formula": "LaMg2MnN4", "space_group": "Pmn2_1", "property": "Bader charges", "method": {"name": "r²SCAN, with Bader's analysis of the density", "program": "our DFT code", "known_error": "In our tests on over 100 crystals, our DFT code's and VASP's mean charges of an element differed by 0.01 e in the median, and by about 0.3 e at most, in perchlorates, where our DFT code's match a calculation with all the electrons."}, "notes": ["Sites are numbered by element in the order of the structure's list, and are given only where an element's atoms differ by 0.05 e or more.", "A Bader charge is not an oxidation state: in a salt it's usually smaller, and in an alloy it also counts how the atoms share the space.", "Our own script averages the atoms' charges, and gives any maximum of the density on a bond between two like atoms of a non-metal or metalloid to those atoms.", "The remaining notes are on the crystal's structure and ground state.", "r²SCAN can choose the wrong magnetic order, or give one to a crystal that really has none."], "caution": "The crystal's structure or ground state is in some doubt; see the notes after the results.", "values": {"mean_charges_e": {"La": 1.88, "Mg": 1.69, "Mn": 1.61, "N": -1.72}, "charges_of_unlike_sites_e": {"N1": -1.76, "N2": -1.68, "N3": -1.71}, "mean_basin_volumes_Å3": {"La": 20.6, "Mg": 5.4, "Mn": 8.3, "N": 17.6}}, "structure": {"cell": {"a": 7.055, "b": 5.747, "c": 5.432}, "sites": [["La", "2a", 0, 0.1443, 0], ["Mg", "4b", 0.2438, 0.3415, 0.4888], ["Mn", "2a", 0, 0.8069, 0.482], ["N", "2a", 0, 0.1206, 0.5231], ["N", "2a", 0, 0.7577, 0.1583], ["N", "4b", 0.2037, 0.6779, 0.6128]], "relaxed_in": "r²SCAN", "starting_structure": "a calculated one from the Alexandria database"}, "ground_state": {"method": "r²SCAN", "program": "our DFT code", "energy_above_hull_meV_per_atom": 82, "magnetic_order": "ferromagnetic", "kind_of_order_is_decided_in_this_method": false}, "notes_on_the_results": {"notes": ["The remaining notes are on the crystal's structure and ground state.", "The magnetic order is undecided, since the lowest states are too close to rank with confidence.", "The gap depends on the order: in r²SCAN and on the same k-points, another state, with opposed spins and no net moment, has a gap that is 0.18 eV wider.", "Without a U, the gap in r²SCAN of a compound with moments on an open d shell can be several times too narrow."]}, "run_times": {"this_property": ["Our DFT code, r²SCAN single point with Bader charges (16 atoms, 192 k-points, spin-polarised): 28 s on 16 vCPUs (AMD EPYC)."]}}